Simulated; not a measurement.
{"formula": "Hf6CoIr5", "space_group": "P2/m", "property": "magnetic ground state among collinear orders", "method": {"name": "r²SCAN", "program": "dft", "known_error": "On metals of V to Ni other than oxides and halides in our tests, it told rightly whether a magnet has a net moment or is an antiferromagnet in 82 of 96, made strong magnets' net moments 14% too large on average, and gave moments to 13 of 22 that have no magnetic order. Its competing phases and elements may have used any of our builds. Put on one zero, their energies agreed within 0.13 meV per atom in nine of ten, but about one magnetic run in fifty ended in another state."}, "notes": ["The moments are spins alone, and a site's is that within a sphere whose radius is about 0.4 of its atom's shortest bond.", "A label such as Ir1 counts that element's sites, in the structure's order.", "The values with spin–orbit coupling rest on a further run, with no atom moved and the spins started along c. All the others leave it out.", "r²SCAN puts the magnetic metals Cr, Fe and Co too low in energy beside many of their compounds, so one that has been made can seem unstable, most of all where that element is among its competing phases.", "Plain r²SCAN's moments in the antiferromagnetic metals that we tested were about right where the measured ones are large, but 1 to 2 μB too high where those are about 2 μB or less. Plain r²SCAN also gives moments, small or large, to many metals that have no magnetic order."], "caution": "Some of these results are doubtful; see the notes after them.", "values": {"magnetic_order": "antiferromagnetic", "kind_of_order_is_decided_in_this_method": true, "net_moment_μB_per_formula_unit": 0.0, "site_moments_μB": {"Co": [1.64, -1.64], "Ir1": [0.04, -0.04], "Ir2": [0.07, -0.07]}, "with_spin_orbit": {"sizes_of_spin_moments_μB": {"Co": 1.65}}, "without_it_on_the_same_k_points": {"sizes_of_spin_moments_μB": {"Co": 1.64}}, "list_of_orders": [{"order": "the ground state's order (spins opposed in all of the Co–Co pairs at 4.72 Å, none at 6.19 Å and none at 7.33 Å)", "energy_meV_per_magnetic_atom": -5.2}, {"order": "spins opposed in none of the Co–Co pairs at 4.72 Å, none at 6.19 Å and all at 7.33 Å", "energy_meV_per_magnetic_atom": -1.4}, {"order": "parallel spins", "energy_meV_per_magnetic_atom": 0}, {"order": "spins opposed in all of the Co–Co pairs at 4.72 Å, none at 6.19 Å and half at 7.33 Å", "energy_meV_per_magnetic_atom": 14.5}]}, "structure": {"cell": {"a": 4.729, "b": 6.183, "c": 7.337, "beta": 105.72}, "sites": [["Hf", "2i", 0, 0.2478, 0], ["Hf", "4o", 0.3594, 0.2496, 0.6647], ["Co", "1d", 0.5, 0, 0], ["Ir", "1e", 0.5, 0.5, 0], ["Ir", "2m", 0.12, 0, 0.3188], ["Ir", "2n", 0.1171, 0.5, 0.3205]], "relaxed_in": "r²SCAN", "starting_structure": "a calculated one from the Alexandria database"}, "ground_state": {"method": "r²SCAN", "program": "dft", "energy_above_hull_meV_per_atom": 62}, "notes_on_the_results": {"notes": ["By their coarse meshes of k-points, the list's energies can be several meV off.", "Spins are opposed in all of the Co–Co pairs at 4.73 Å and in none at 6.18 Å. The spins form alternating (100) layers, 4.6 Å apart.", "This is the lowest state found from ten collinear starts. The list's distances and energies, per Co, are from rougher runs with fewer k-points, on the structure relaxed from parallel spins. With the two compared states relaxed and with the full k-points, this state lies 7.5 meV per Co below parallel spins. The list leaves out further states, from +28 up."]}}